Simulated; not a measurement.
{"step": "CH2C(O)CHC(O)O* → CHC(O)CHC(O)O* + H*", "face": "Pt(111)", "about": "Part of a network of reactions for the thermal atomic layer deposition of Pt on itself. The slab was cut from the crystal at rev-vdW-DF2's lattice (a = 3.954 Å), and is 6.8 Å thick, with its lowest 50% of atoms held. In rev-vdW-DF2's tests of this slab with Cl, CO and an adatom, a finer k-mesh than the energies' moved an energy of adsorption by up to 0.02 eV (1.5%), a wider cell (where the site was the same) by 0.03 eV (1.7%), and more held layers by 0.04 eV (2.7%), where the percentages are of those energies' mean size.", "method": "Plane-wave PAW DFT in our DFT code. rev-vdW-DF2 made the structures and vibrations, from starts that learned potentials proposed, and r²SCAN+rVV10, optB88-vdW and RPBE are single points on those structures. optB88-vdW is close kin to rev-vdW-DF2, so their agreement shows little, and RPBE has no dispersion, so it binds large fragments too weakly. A star marks what is adsorbed. Each fragment is alone in its cell on a clean face, where a film that grows is crowded and rough. Energies are electronic, with no zero-point energy unless they say so. The slab is Pt76, with its lowest 38 atoms held, in a cell of 1.29 nm² by 25 Å, with a dipole correction. Its k-mesh is 2×2 shifted for structures and 3×3 shifted for energies, which are extrapolated from a Gaussian smearing of 0.2 eV. Each energy had a search for lower electronic states. rev-vdW-DF2's also tested for a magnet, and the other methods have spin only where it found one. Wavenumbers are with the slab held still, so by the reduced mass the stretch of a bond to one of its atoms is too low, by up to about half where that atom is much the lighter. Reactants and products are each at their lowest found, and apart, from runs that aren't among those timed here. Atoms count as bonded within 1.22 times the sum of their covalent radii plus 0.1 Å, and hollows of different stacking aren't told apart.", "search": "The learned potential PET-MAD began 18 scans and 40 guesses with the bonds half made, and refined the lowest, which it also tried at 24 other places. Another learned potential climbed from 32 copies of the lowest tops. DFT tried 1 of the lowest paths, and a lower one may exist. Moves between sites and conformers are taken to be faster than the step. One calculator jumped between all these structures, which is the likely cause of any warning on its trajectory's energy.", "known_errors": ["Against 15 barriers of small molecules on Ru, Rh, Ir and NiAl, derived from measurements (three are those of functionals that match molecular beams, one of them RPBE), the mean absolute error was 0.41 eV (46% of the mean size) in rev-vdW-DF2, 0.50 (55%) in r²SCAN+rVV10, 0.35 (39%) in optB88-vdW and 0.16 (18%) in RPBE. On average rev-vdW-DF2 put the 7 from the gas 0.56 eV (77%) too low, the 5 splittings on the surface 0.29 eV (31%) too low and the 3 recombinations 0.28 eV (22%) too high. In rev-vdW-DF2, 29 differences between them of over 0.2 eV (0.87 on average) were 58% off, and 86% had the right sign. So rev-vdW-DF2 missed our pass mark (0.2 eV and 25%, with differences under 50% off and 85% right in sign). RPBE met it. Trends between faces are barely tested. No measured case had a halogen, a precursor or a large ligand, or was on Mo or a silicide.", "A random 162 steps were searched again on PET-MAD alone, about three times as hard and from another seed. In rev-vdW-DF2 its top was over 0.1 eV lower (about 14% of a typical barrier) in 24, and that much higher in 11. Only 10 of the lower ones were converged saddles that lead to the products, and those were at most 0.5 eV lower.", "As a test of the program alone, VASP made r²SCAN+rVV10 single points on the same structures for 1099 steps of smaller fragments without spin. Its barriers differed from our DFT code's by a mean 0.004 eV (0.6% of their mean size), and by at most 0.03."], "outcome": "The top is a saddle that was converged on DFT's forces, with a negative curvature along its mode. DFT relaxations from its two sides gave the structures before and after it. Those could stop at 0.05 eV/Å, so either may be a shelf and no true minimum.", "top_above_the_reactants_eV": {"rev-vdW-DF2": 0.99, "r²SCAN+rVV10": 0.92, "optB88-vdW": 1.1, "RPBE": 1.14, "range": "0.22 eV, 21% of their mean size (0.18 eV without RPBE)"}, "reaction_energy_eV": {"rev-vdW-DF2": 0.31, "r²SCAN+rVV10": 0.18, "optB88-vdW": 0.43, "RPBE": 0.46, "range": "0.28 eV, 81% of their mean size (0.25 eV without RPBE)", "signs": "agree"}, "rates": {"about": "By transition-state theory, at kT/h over the highest in free energy of the top and the two sides, with no tunnelling, diffusion or count of equivalent paths. Where two fragments meet, a constant is per site, and is to be multiplied by both coverages. The adsorbate's atoms vibrate harmonically on a rigid slab, with imaginary modes and those under 50 cm⁻¹ raised to that, which understates the entropy of what is loosely bound.", "°C": [200, 300, 400], "forward": {"rev-vdW-DF2_zero_point_change_to_the_top_eV": -0.16, "rev-vdW-DF2_prefactor_over_the_top_at_300_°C_per_s": "5.7e+12", "log10_rate_constant_per_s": {"rev-vdW-DF2": [3.9, 5.5, 6.6], "r²SCAN+rVV10": [4.6, 6.1, 7.1], "optB88-vdW": [2.7, 4.5, 5.8], "RPBE": [2.3, 4.2, 5.5], "range": [2.3, 1.9, 1.6], "range_without_RPBE": [1.9, 1.6, 1.3]}}, "backward": {"rev-vdW-DF2_zero_point_change_to_the_top_eV": 0.02, "rev-vdW-DF2_prefactor_over_the_top_at_300_°C_per_s": "8.3e+12", "log10_rate_constant_per_s": {"rev-vdW-DF2": [5.5, 6.8, 7.8], "r²SCAN+rVV10": [4.8, 6.3, 7.3], "optB88-vdW": [5.5, 6.9, 7.8], "RPBE": [5.4, 6.8, 7.7], "range": [0.7, 0.6, 0.5], "range_without_RPBE": [0.7, 0.6, 0.5]}}}, "in_rev-vdW-DF2": {"apart": {"CH2C(O)CHC(O)O*": "C to 1 Pt (×2); O to 1 Pt (×2)", "CHC(O)CHC(O)O*": "C to 2 Pt; C to 1 Pt; O to 1 Pt (×2)", "H*": "H to 3 Pt"}, "along_the_path": {"before": {"eV_against_the_top_on_the_structures_mesh": -0.37, "parting_C1–H2_Å": 1.11, "bonded": "C to 1 Pt (×2); O to 1 Pt (×2)"}, "top": {"eV_against_the_top_on_the_structures_mesh": 0.0, "parting_C1–H2_Å": 1.55, "bonded": "C to 2 Pt; H to 1 Pt; C to 1 Pt; O to 1 Pt (×2)"}, "after": {"eV_against_the_top_on_the_structures_mesh": -0.55, "parting_C1–H2_Å": 2.94, "bonded": "C to 2 Pt; H to 2 Pt; C to 1 Pt; O to 1 Pt (×2)"}}, "at_the_top": {"bonds_to_the_slab_Å": {"C1–Pt(s)": [2.1, 2.17], "H2–Pt(s)": [1.62], "C6–Pt(s)": [2.11], "O9–Pt(s)": [2.11], "O10–Pt(s)": [2.14]}, "own_bonds_Å": {"C1–C4": 1.5, "C4–O5": 1.22, "C4–C6": 1.51, "C6–C8": 1.49, "C8–O9": 1.3, "C8–O10": 1.29}, "bader_charge_e": -0.62, "bader_charges_e": {"C1": -0.18, "C4": 1.0, "O5": -1.03, "C6": -0.08, "C8": 1.47, "O9": -1.02, "O10": -1.04}, "work_function_eV": {"clean": 5.95, "with_it": 6.2}, "d_band_centre_of_the_bonded_atoms_when_clean_eV": -2.18, "largest_move_of_a_slab_atom_Å": 0.18, "wavenumbers_cm-1": "735i 66 100 127 177 269 277 303 323 349 405 449 541 603 648 683 705 827 918 968 991 1137 1169 1189 1251 1319 1655 1952 2994 3020", "structure_Å": "C1 0.00 0.00 1.75; H2 0.20 -1.54 1.75; H3 -0.93 -0.02 2.33; C4 1.16 0.35 2.64; O5 0.94 0.77 3.77; C6 2.57 0.30 2.11; H7 3.17 1.12 2.54; C8 3.33 -0.98 2.12; O9 4.62 -0.91 2.08; O10 2.70 -2.11 2.11; Pt(s) 0.11 -1.45 0.13; Pt(s) -0.15 1.36 0.16; Pt(s) 2.51 0.39 0.01; Pt(s) 5.08 -0.84 0.02; Pt(s) 2.73 -2.62 0.03"}}, "run_times": ["a search for a fragment's poses with the learned potential PET-MAD (86 atoms): 1,010 s on 16 vCPUs (Intel Xeon).", "a search for a step's saddles with the learned potential PET-MAD (86 atoms): 1,219 s on 16 vCPUs (AMD EPYC).", "rev-vdW-DF2 search for a saddle and its ends in our DFT code, with the learned potential PET-MAD choosing the steps (86 atoms): 718 s on 16 vCPUs (AMD EPYC).", "rev-vdW-DF2 relaxation of a slab in our DFT code (76 atoms): 85 s on 16 vCPUs (Intel Xeon).", "rev-vdW-DF2 single point on a slab in our DFT code, with a search for lower electronic states, 3 runs (76 to 86 atoms): 26 to 627 s each on 16 vCPUs (AMD EPYC, Intel Xeon).", "r²SCAN+rVV10 single point on a slab in our DFT code, with a search for lower electronic states, 2 runs (76 to 86 atoms): 201 to 298 s each on 16 vCPUs (AMD EPYC).", "optB88-vdW single point on a slab in our DFT code, with a search for lower electronic states, 2 runs (76 to 86 atoms): 106 to 142 s each on 16 vCPUs (AMD EPYC).", "RPBE single point on a slab in our DFT code, with a search for lower electronic states, 2 runs (76 to 86 atoms): 64 to 88 s each on 16 vCPUs (AMD EPYC, Intel Xeon).", "searches for saddles and their ends with a learned potential, and not DFT (86 atoms): 22 s on one shared H100.", "rev-vdW-DF2 force constants of an adsorbate by finite differences in our DFT code, 2 runs (86 atoms): 667 to 2,408 s each on 16 vCPUs (AMD EPYC, Intel Xeon)."]}